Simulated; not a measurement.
{"formula": "Ce3BeCrS7", "space_group": "P6_3", "property": "surface energy and band edges", "of": {"face": "(1 0 -1 0)", "terminations": ["half a plane of BeS, with Ce at 0.76 Å, S at 1.00 Å and Ce at 1.64 Å beneath it as cut", "half a plane of BeS, with Ce at 0.50 Å, S at 0.68 Å, S at 1.27 Å, S at 1.62 Å, S at 2.22 Å, Ce at 2.40 Å, BeS at 2.90 Å, Ce at 3.64 Å, S at 3.89 Å and CeS at 4.58 Å beneath it as cut"]}, "method": {"name": "r²SCAN on a slab", "program": "dft"}, "notes": ["The cut leaves half of one plane on each side, and a face that ends in a whole plane can have very different values.", "The cut breaks 12.5 Ce–S (2.77 to 3.03 Å) and 2.5 Be–S (2.12 Å) bonds per nm², besides 1.7 Ce–S (3.70 Å) contacts, for the two new faces together.", "The slab's two sides differ, so its energy and stress are their means, and any pair of numbers is in the order of the terminations.", "The slab is bare and stoichiometric. A learned potential (PET-OMat) chose its cut and starting positions, from which r²SCAN relaxed it, with its middle held.", "The remaining notes are on the crystal's structure and ground state.", "r²SCAN leaves the 4f electron of trivalent Ce at the Fermi level, which can make an insulator a metal. A partly filled 4f shell has several states in r²SCAN, and a calculation can end in one that is up to 0.1 eV per atom above the lowest.", "Beside the open 4f shell of trivalent Ce, Eu or Yb, the gap in r²SCAN usually opens at the 4f levels, and was 4 to 8 times too narrow in our tests on five oxides.", "r²SCAN can choose the wrong magnetic order, or give one to a crystal that really has none."], "caution": "Some of these results are doubtful; see the notes after them.", "values": {"mean_surface_energy_J_per_m2": null, "ionisation_energy_eV": null, "electron_affinity_eV": null}, "structure": {"cell": {"a": 10.032, "c": 5.989}, "sites": [["Ce", "6c", 0.1442, 0.3905, 0], ["Be", "2b", "1/3", "2/3", 0.4126], ["Cr", "2a", 0, 0, 0.309], ["S", "2b", "1/3", "2/3", 0.7639], ["S", "6c", 0.0829, 0.2185, 0.5622], ["S", "6c", 0.1093, 0.5889, 0.2836]], "relaxed_in": "r²SCAN", "starting_structure": "a calculated one from the Materials Project", "slab": {"atoms": 144, "thickness_A": 26.1, "surface_cell": {"a": 10.03, "b": 11.98, "gamma": 90.0}}}, "ground_state": {"method": "r²SCAN", "program": "dft", "energy_above_hull_meV_per_atom": 23, "magnetic_order": "ferrimagnetic", "kind_of_order_is_decided_in_this_method": false}, "notes_on_the_results": {"notes": ["Those differ slightly, which adds to the error of any difference between the runs, and can by itself fail a check.", "More than 3.5 Å below the face, neighbouring atoms move 0.5 Å against each other as the slab relaxes, so it may no longer be a piece of this crystal. So its figures are unreliable, and none is given as a value.", "The remaining notes are on the crystal's structure and ground state.", "The magnetic order is undecided, since the lowest states are too close to rank with confidence.", "In its magnetic order, a distortion shifts atoms by up to 0.01 Å, which is averaged out in the structure that is given."], "on_the_method": {"known_error": "None applies, since it gives no value."}}, "run_times": {"this_property": ["The learned potential PET-OMat, first guess at the structure, which DFT may not use (24 atoms): 11 s on 4 vCPUs (AMD EPYC).", "The learned potential PET-OMat, screening and relaxations of candidate slabs, 5 runs: from 73 s (at most 96 atoms, 1 face) to 4.8 min (at most 96 atoms, 12 faces) on 16 vCPUs, summing to 13 min.", "r²SCAN single point, 20 runs (spin-polarised): from 81 s (24 atoms, 60 k-points) to 26 min (144 atoms, 9 k-points, cell with vacuum) on 16 vCPUs, summing to 2.7 h.", "r²SCAN single point, 8 runs (spin-polarised): from 9.3 min (48 atoms, 240 k-points) to 71 min (144 atoms, 30 k-points, cell with vacuum) on 32 vCPUs, summing to 4.4 h.", "r²SCAN relaxation in a fixed cell, 9 runs (spin-polarised, cell with vacuum): from 3.8 min (48 atoms, 12 k-points, 8 steps) to 41 min (72 atoms, 8 k-points, 12 steps) on 16 vCPUs, summing to 2.1 h.", "r²SCAN relaxation in a fixed cell, 3 runs (16 k-points, spin-polarised, cell with vacuum): from 17 min (96 atoms, 6 steps) to 83 min (144 atoms, 14 steps) on 32 vCPUs, summing to 2.0 h.", "r²SCAN single point with band energies, 2 runs (30 k-points, bands at 14 k-points, spin-polarised, cell with vacuum): 31 min (120 atoms) and 34 min (144 atoms) on 32 vCPUs (AMD EPYC).", "r²SCAN single point with band energies, 2 runs (bands at 22 k-points, spin-polarised, cell with vacuum): 10 min (72 atoms, 15 k-points) and 14 min (96 atoms, 10 k-points) on 16 vCPUs (AMD EPYC).", "HSE06 single point with band energies, with its SCF unconverged, 2 runs (24 atoms, 16 k-points, bands at 3 k-points, spin-polarised): 2.0 to 2.8 min each on 16 vCPUs (AMD EPYC).", "PBEsol+U single point, with its SCF unconverged, 2 runs (24 atoms, 9 k-points, spin-polarised): 6.6 to 8.8 min each on 4 vCPUs (AMD EPYC).", "PBEsol+U single point (24 atoms, 9 k-points, spin-polarised): 9.2 min on 16 vCPUs (AMD EPYC).", "PBEsol+U single point (24 atoms, 9 k-points, spin-polarised): 37 s on 4 vCPUs (AMD EPYC).", "PBEsol+U search for the lowest filling of the orbitals (24 atoms, 9 k-points, spin-polarised, light settings): 7.9 min on 4 vCPUs (AMD EPYC).", "HSE06 single point with band energies (24 atoms, 16 k-points, bands at 3 k-points, spin-polarised): 22 min on 32 vCPUs (AMD EPYC).", "r²SCAN single point with band energies (24 atoms, 16 k-points, bands at 1 k-point, spin-polarised): 11 min on 4 vCPUs (AMD EPYC).", "r²SCAN single point with band energies (24 atoms, 36 k-points, bands at 1 k-point, spin-polarised): 6.3 min on 16 vCPUs (AMD EPYC).", "HSE06 single point, with its SCF unconverged, 4 runs (72 atoms, spin-polarised, cell with vacuum): from 33 min (3 k-points) to 56 min (4 k-points) on 32 vCPUs (Intel Xeon), summing to 3.0 h.", "HSE06 single point, with its SCF unconverged, 2 runs (48 atoms, 6 k-points, spin-polarised, cell with vacuum): 18 to 25 min each on 16 vCPUs (AMD EPYC).", "r²SCAN relaxation in a fixed cell, with its SCF unconverged, 2 runs (72 atoms, 28 k-points, spin-polarised, cell with vacuum): 2.8 to 4.3 h each on 16 vCPUs (AMD EPYC).", "r²SCAN relaxation in a fixed cell, out of memory (72 atoms, 28 k-points, spin-polarised, cell with vacuum): 6 s on 32 vCPUs (Intel Xeon).", "r²SCAN single point, with its SCF unconverged, 3 runs (spin-polarised): from 15 min (24 atoms, 396 k-points) to 68 min (72 atoms, 36 k-points, cell with vacuum) on 16 vCPUs (AMD EPYC), summing to 98 min.", "r²SCAN single point, 3 runs (spin-polarised): from 25 min (24 atoms, 396 k-points) to 2.2 h (72 atoms, 9 k-points, cell with vacuum) on 32 vCPUs (AMD EPYC), summing to 4.5 h.", "r²SCAN single point (24 atoms, 54 k-points, spin-polarised): 9.3 min on 16 vCPUs (AMD EPYC).", "Together these used 740 vCPU-hours.", "These runs were for 7 cuts of its faces together."]}}